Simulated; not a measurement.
{"formula": "Ge3(PO4)F3", "space_group": "P1", "property": "piezoelectric response", "method": {"name": "r²SCAN, from the Berry phases and stresses of strained cells, the Born charges and the vibrations at Γ, at 0 K", "program": "dft", "known_error": "In our tests of r²SCAN on three crystals like wurtzite, d₃₃ was 2 to 20% from the measured one, and a soft crystal's coefficients, or those whose electrons' and atoms' parts largely cancel, can be much further off."}, "notes": ["The coefficients are the independent ones of one domain, in Voigt's notation, with x along a and y in the plane of a and b. e is for a held strain, and d for a free crystal. Both change sign in the inverted crystal.", "The remaining notes are on the crystal's structure and ground state.", "The gap in r²SCAN is typically 20 to 30% too narrow, by our tests."], "caution": "Some of these results are doubtful; see the notes after them.", "structure": {"cell": {"a": 4.625, "b": 6.728, "c": 6.973, "alpha": 113.21, "beta": 104.53, "gamma": 102.87}, "sites": [["Ge", "1a", 0, 0, 0], ["Ge", "1a", 0.0281, 0.4015, 0.6592], ["Ge", "1a", 0.7539, 0.6857, 0.3051], ["P", "1a", 0.4536, -0.0039, 0.6116], ["O", "1a", 0.0987, 0.9638, 0.5747], ["O", "1a", 0.4508, 0.788, 0.4095], ["O", "1a", 0.6089, 0.9953, 0.8337], ["O", "1a", 0.6142, 0.2257, 0.62], ["F", "1a", 0.2047, 0.4433, 0.9397], ["F", "1a", 0.76, 0.8808, 0.1537], ["F", "1a", 0.8916, 0.6817, 0.7885]], "relaxed_in": "r²SCAN", "starting_structure": "a calculated one from the Alexandria database"}, "values": {"largest_longitudinal_e_C_per_m2": 0.67, "largest_longitudinal_d_pC_per_N": null, "largest_shear_d_pC_per_N": null, "size_of_hydrostatic_d_pC_per_N": null, "largest_longitudinal_g_mV_m_per_N": 401, "largest_thickness_coupling_k2_percent": 14.9, "largest_shear_thickness_coupling_k2_percent": 22.5, "largest_clamped_film_e31f_C_per_m2": 0.6, "largest_harvesting_figure_GPa": 3.6, "e_C_per_m2": {"e11": -0.55, "e12": -0.02, "e13": 0.03, "e14": 0.16, "e15": 0.14, "e16": 0.11, "e21": 0.17, "e22": -0.26, "e23": 0.19, "e24": 0.11, "e25": 0.19, "e26": -0.35, "e31": 0.32, "e32": -0.19, "e33": 0.21, "e34": 0.07, "e35": -0.07, "e36": 0.2}, "d_pC_per_N": null}, "ground_state": {"method": "r²SCAN", "program": "dft", "energy_above_hull_meV_per_atom": 16, "magnetic_order": "none"}, "notes_on_the_results": {"notes": ["Elastic constants, with the atoms free and no field: C₁₁ = 52.8, C₁₂ = 7.1, C₁₃ = 2.5, C₂₂ = 18.9, C₂₃ = 9.2, C₃₃ = 24.9, C₄₄ = 10.9, C₅₅ = 12.1 and C₆₆ = 8.6 GPa, among others.", "The longitudinal e is largest in size along (x, y, z) = (−0.95, 0.13, 0.27), at +0.67 C/m². Of that, −0.53 comes from the electrons with the atoms held, and +1.20 from the atoms' shifts, to which the vibration at 339 cm⁻¹ (41% O, 36% Ge, 13% P and 11% F, by kinetic energy) gives +0.72.", "A plate's most nearly longitudinal thickness vibration has a coupling k² of up to 14.9%, with the plate's normal along (x, y, z) = (0.53, 0.83, −0.15). Along it, the static permittivity with the cell held is 8.3, and the stiffness against stretching is 21 GPa. A shear thickness vibration's k² is up to 22.5%, with the normal along (x, y, z) = (0.41, 0.78, 0.47). Its motion is along (x, y, z) = (−0.20, −0.67, 0.71), with an e of 0.38 C/m² in size and a stiffness at zero field of 6.7 GPa. The static permittivity along that normal is 8.2.", "In a film that its substrate holds in the plane, the transverse coefficient e₃₁,f, which is the charge on its faces for a stretch in the plane, is up to 0.60 C/m² in size, with the film's normal along (x, y, z) = (0.36, −0.77, 0.53). With that normal, e₃₁,f is +0.60 C/m² for a stretch along (x, y, z) = (0.85, 0.51, 0.17), against +0.03 for one across that. Of the +0.60, −0.09 comes from the electrons with the atoms held, and +0.69 from the atoms' shifts, to which the vibration at 146 cm⁻¹ (60% Ge, 20% O and 19% F, by kinetic energy) gives +0.58. The harvesting figure e₃₁,f²/ε is up to 3.6 GPa, with the normal along (x, y, z) = (0.38, −0.76, 0.54), where the film's relative permittivity is 11.2.", "The strain coefficients d are too unsure to count one by one, since together they would change by more than a quarter with C₁₁, C₂₂, … C₆₆ each 1 GPa stiffer and the vibrations stiffer by their likely error. Most of that change comes from the vibrations, the lowest of which is at 56 cm⁻¹. So stiffened, the largest longitudinal d would be 29.7 pC/N and the largest shear coefficient would be 53.2 pC/N. A plate's largest voltage coefficient g is less sensitive, and is 401 mV m/N in size, with the field along (x, y, z) = (0.54, 0.83, −0.14). The hydrostatic coefficient is too unsure to count as a result, since a small error in the forces would change it by more than a quarter.", "Those oversensitive figures came out as follows: the largest longitudinal d 42.6 pC/N, the largest shear coefficient 73.7 pC/N and the hydrostatic coefficient 5.0 pC/N."]}, "run_times": {"this_property": ["r²SCAN DFPT Γ-point phonons, permittivity and Born charges with their ground state (11 atoms, 60 k-points, further k-points of its own for the field's response): 37 s on 16 vCPUs (AMD EPYC).", "r²SCAN single point with Berry-phase polarisation, 13 runs (11 atoms, 96 k-points): 15 to 20 s each on 4 vCPUs (AMD EPYC), summing to 3.9 min.", "Together these used 25 vCPU-minutes."]}}